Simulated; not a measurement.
{"formula": "Tl3VSe4", "space_group": "I-43m", "property": "point defect", "of": {"defect": "Ce on Tl's site"}, "method": {"name": "HSE06 supercell at one k-point, with the atoms held where r²SCAN+rVV10 left them after a search in PBEsol, and corrected for its size", "program": "VASP 6.6.1, with our DFT code for the band gap and the permittivities, and pydefect 0.10.1 for the correction", "known_error": "Levels of a 4f shell weren't checked against measurement, but in r²SCAN Eu's lay 1.1 and 2.9 eV nearer the valence band, in two crystals, than an empirical model of spectra puts them."}, "notes": ["Charges from +3 to −3 were calculated, in a supercell of 48 atoms whose images lie 10.9 Å apart. There, at one mean-value k-point, away from Γ, VASP relaxed 36 defect structures with PBEsol, and then, with r²SCAN+rVV10, the best at each charge that the defect held. A relaxation stops, often at its first step in the second functional, once it is predicted to gain under 4 meV more in the first or 8 meV in the second, and that gain is counted. One that runs out of steps may have up to 50 meV left. The size correction (after Kumagai and Oba) uses a static permittivity of 21.", "Each charge's spin was chosen at a k-point that splits degenerate levels, and in PBEsol unless another came close there, so a higher one may be the true one. Only the nearest neighbours are listed, so longer bonds may be left out.", "The remaining notes are on the crystal's structure and ground state.", "The gap in r²SCAN+rVV10 is typically 20 to 30% too narrow, by our tests."], "caution": "Some of these results are doubtful; see the notes after them.", "values": {"host_band_gap_eV": 2.3, "stable_charges": null, "transition_levels": [{"charges": "+2/0", "above_valence_band_eV": null, "below_conduction_band_eV": null}, {"charges": "0/-1", "above_valence_band_eV": null, "below_conduction_band_eV": null}, {"charges": "-1/-3", "above_valence_band_eV": null, "below_conduction_band_eV": null}]}, "structure": {"cell": {"a": 7.729}, "sites": [["Tl", "6b", 0, 0.5, 0.5], ["V", "2a", 0, 0, 0], ["Se", "8c", 0.1703, 0.1703, 0.1703]], "relaxed_in": "r²SCAN+rVV10", "starting_structure": "a calculated one from the Materials Project"}, "ground_state": {"method": "r²SCAN+rVV10", "program": "our DFT code", "energy_above_hull_meV_per_atom": 0, "magnetic_order": "none"}, "notes_on_the_results": {"notes": ["VASP then ran HSE06 on seven of the defect's structures and on the perfect cell, with the atoms held. Those are the states that were stable in r²SCAN or might become so, with any other spin that lay lowest in PBEsol but that neither of the two could hold, and the hybrid hasn't tested any other charge. The valence-band top is the perfect cell's highest level, moved by r²SCAN's step from its k-point to the true top, and the gap of 2.3 eV is HSE06's by our DFT code. These values leave out spin–orbit coupling, which narrows the ground state's gap by 0.02 eV.", "As the Fermi level rises through the gap, the defect's charge seems to go from +2 to 0, then −1, then −3. (+2/0) isn't settled, and came out 1.17 eV above the valence-band top and 1.13 eV below the conduction-band bottom. It takes more than one electron at once, but there the charge +1 lies 0.06 eV higher, so near that a negative U isn't shown. (0/−1) isn't settled, and came out 1.49 eV above the valence-band top and 0.82 eV below the conduction-band bottom. (−1/−3) isn't settled, and came out 1.73 eV above the valence-band top and 0.57 eV below the conduction-band bottom. It takes more than one electron at once (negative U), and there the charge −2 lies 0.12 eV higher.", "Counting from the valence-band top, the study from r²SCAN+rVV10's energies, in the same gap, has (+3/+2) at 0.15 eV; (+2/+1) at 1.13 eV; (+1/0) at 1.54 eV; (0/−1) at 1.63 eV.", "At a charge of +2, with one unpaired electron and 89% of the atoms' spin on one Ce, it has 6 Se at 3.02 to 3.14 Å, where Tl had 8 Se at 3.16 to 3.84 Å (of which 2 Se are now 4.12 to 4.21 Å away), and lies 0.6 Å off the site. At a charge of 0, with three unpaired electrons and 85% of the atoms' spin on two V and one Ce, it has 6 Se at 2.97 to 3.19 Å, where Tl had 8 Se at 3.16 to 3.84 Å (of which 2 Se are now 4.25 to 4.31 Å away), and lies 0.7 Å off the site. At a charge of −1, with four unpaired electrons and 86% of the atoms' spin on two V and one Ce, it has 6 Se at 2.93 to 3.21 Å, where Tl had 8 Se at 3.16 to 3.84 Å (of which 2 Se are now 4.29 to 4.41 Å away), and lies 0.7 Å off the site. At a charge of −3, with six unpaired electrons and 70% of the atoms' spin on four V and one Ce, it has 6 Se at 2.95 to 3.12 Å, where Tl had 8 Se at 3.16 to 3.84 Å (of which 2 Se are now 4.39 to 4.42 Å away), and lies 0.8 Å off the site, and one Tl atom has moved 0.7 Å away from the defect's site.", "At a charge of −3, HSE06 leaves a force of 0.9 eV/Å, net of any in the perfect cell, on an atom, so that state might gain up to some tenths of an eV by relaxing.", "At a charge of −1, −2 and −3 at least one starting structure didn't settle, or rearranged the whole cell, and is left out. Where Ce has a partly filled d or f shell, its levels are less sure, since its structures and spins come from semilocal functionals, and a hybrid too can misplace such a shell. At a charge of −3 the host's own atoms have taken moments in the hybrid, which the runs without spin lack. That can make it far too stable, so these levels and energies can't be trusted. Spin–orbit coupling is left out, though it is strong in the f shell of Ce."]}, "run_times": {"this_property": ["Our DFT code, r²SCAN single point, 2 runs (8 atoms): 6 s (4×4×4 k-mesh) and 10 s (6×6×6 k-mesh) on 4 vCPUs (AMD EPYC).", "Our DFT code, r²SCAN single point with band energies, 2 runs (8 atoms, 4×4×4 k-mesh): 10 s (bands at 19 k-points) and 11 s (bands at 7 k-points) on 4 vCPUs (AMD EPYC).", "Our DFT code, HSE06 single point (8 atoms, 4×4×4 k-mesh): 25 s on 16 vCPUs (Intel Xeon).", "Our DFT code, r²SCAN single point with band energies (8 atoms, 5×5×5 k-mesh, bands at 4 k-points): 14 s on 4 vCPUs (Intel Xeon).", "Our DFT code, r²SCAN DFPT Γ-point phonons, permittivity and Born charges with their ground state (8 atoms, 4×4×4 k-mesh, further k-points of its own for the field's response): 1.7 min on 4 vCPUs (Intel Xeon).", "pydefect, finite-size charge corrections, 44 runs: 1 to 3 s each on 4 vCPUs, summing to 86 s.", "Its runs, timed or not, include those on the perfect crystal, and the semilocal search for the defect's structures."]}}